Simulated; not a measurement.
{"formula": "Ag2TcI6", "space_group": "R-3", "property": "orbital make-up of the electronic states", "method": {"name": "r²SCAN+rVV10, with Löwdin's projections of the states", "program": "our DFT code", "known_error": "In our tests on 61 crystals, our DFT code and VASP agreed within 0.05 eV on a centre and 1 point on a share nine times in ten, but another choice of orbitals often changes a share by 10 to 60% of itself, and typically moves a centre by 0.1 eV, or by 0.3 for an early metal's d and 0.7 for a metal's p."}, "notes": ["Our DFT code projects the states on free atoms' orbitals, made orthogonal by Löwdin's method, and our own script averages over energy, so counts and shares are approximate.", "A shell's centre is the mean energy of the middle 80% of its filled states, over all its element's atoms, and its marks are the means around their 10% and 90% points. Its count includes its share of the bonds, so a formally empty shell has one too.", "Energies are from the valence-band top, and states are counted down to −12 eV, or −17 for I 5p. A shell may have gaps between its marks, so its centre is a mean and needn't be a level. Weight in a distant band can pull a mark far out, and the centre too.", "The shares of the highest filled and the lowest empty state are means over any states that are degenerate with them. Those within 0.3 eV can differ, since a flatter band nearby can outweigh that state.", "The rest of the states lies in shells that aren't named, such as most elements' outer s, or in no orbital, as between the atoms. Most metals' empty p shells aren't projected on, so their neighbours' counts and shares take in part of that weight.", "These states are calculated without spin–orbit coupling, which would split I 5p.", "The remaining notes are on the crystal's structure and ground state.", "Without a U, the gap in r²SCAN+rVV10 of a compound with moments on an open d shell can be several times too narrow.", "r²SCAN+rVV10 can choose the wrong magnetic order, or give one to a crystal that really has none."], "caution": "The crystal's structure or ground state is in some doubt; see the notes after the results.", "values": {"filled_shells": {"Ag 4d": {"electrons_per_atom": 9.9, "centre_eV": -2.91, "lower_mark_eV": -3.8, "upper_mark_eV": -1.3}, "Tc 4d": {"electrons_per_atom": 5.5, "centre_eV": -3.09, "lower_mark_eV": -4.4, "upper_mark_eV": -1.1}, "I 5p": {"electrons_per_atom": 5.3, "centre_eV": -2.41, "lower_mark_eV": -4.3, "upper_mark_eV": -0.4}}, "shares_within_0.3_eV_of_the_valence_band_top_percent": {"I 5p": 76, "Ag 4d": 20, "Tc 4d": 4, "the rest": 1}, "shares_within_0.3_eV_of_the_conduction_band_bottom_percent": {"Tc 4d": 74, "I 5p": 19, "Ag 4d": 1, "the rest": 5}, "shares_of_the_highest_filled_state_percent": {"I 5p": 78, "Ag 4d": 19, "Tc 4d": 3, "the rest": 1}, "shares_of_the_lowest_empty_state_percent": {"Tc 4d": 78, "I 5p": 12, "Ag 4d": 1, "the rest": 9}}, "structure": {"cell": {"a": 7.279, "c": 19.433}, "sites": [["Ag", "6c", 0, 0, 0.3192], ["Tc", "3a", 0, 0, 0], ["I", "18f", 0.0172, 0.3136, 0.0829]], "relaxed_in": "r²SCAN+rVV10", "starting_structure": "a calculated one, made by putting other elements into a structure from the Materials Project or the Crystallography Open Database and relaxing it with the learned potential PET-OMat"}, "ground_state": {"method": "r²SCAN+rVV10", "program": "our DFT code", "energy_above_hull_meV_per_atom": 0, "magnetic_order": "antiferromagnetic"}, "notes_on_the_results": {"notes": ["The remaining notes are on the crystal's structure and ground state.", "The crystal's relaxation moved far from the starting structure.", "A non-collinear magnetic order, of which none was calculated, is likely to be lower."]}, "run_times": {"this_property": ["Our DFT code, r²SCAN+rVV10 single point with density of states (18 atoms, 48 k-points, 384-point k-mesh for the density of states, spin-polarised): 7.2 min on 16 vCPUs (Intel Xeon)."]}}